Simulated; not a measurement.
{"formula": "K4P2S6·4H2O", "space_group": "P2_1/c", "property": "phonon spectrum", "method": {"name": "harmonic phonons by finite displacements in r²SCAN", "program": "The DFT code for the forces and phonopy 4.13 for the interpolation, with our own scripts for the force constants and sums", "known_error": "In our tests of r²SCAN on insulators without moments, the highest optical frequency at Γ, without any longitudinal shift, was typically 1.3% from the measured one (91 crystals) and the entropy at 298 K 1.2% (62), with nine in ten within about 6 and 4%, but one soft polar mode was 30% too low."}, "notes": ["The force constants are from frozen waves at 8 distinct wavevectors, on a superlattice that is at least 15 Å across.", "The LO–TO splitting is from Born charges and ε∞ found by perturbation theory with r²SCAN.", "The optical frequencies at Γ are without the shift of the longitudinal modes.", "The sums over the modes are given whether or not the crystal survives to each temperature, and leave out anharmonicity and thermal expansion.", "An instability between the calculated wavevectors could be missed, as could a weak one to a uniform strain.", "The Debye temperature is that of a Debye spectrum with the same mean frequency, and can lie far from the usual one, which rests on the sound waves.", "The dispersion's lines are in the reciprocal axes of the conventional cell, and run from Γ up to the wave that doubles the primitive cell. A point with * is interpolated, which is least sure for the lowest branches, and can make a real mode imaginary. At ζ = 0 the longitudinal modes have their shift for that direction. Only the lowest and the highest modes are listed, and … stands for the rest.", "Wavevectors q are in the reciprocal axes of the conventional cell.", "The remaining notes are on the crystal's structure and ground state.", "The gap in r²SCAN is typically 20 to 30% too narrow, by our tests."], "values": {"has_imaginary_modes": false, "highest_frequency_cm-1": 3610, "optical_frequencies_at_gamma_cm-1": [46, 49, 55, 58, 62, 63, 69, 70, 74, 74, 77, 79, 80, 81, 88, 88, 94, 94, 95, 96, 98, 99, 99, 101, 105, 106, 110, 111, 112, 114, 115, 124, 125, 126, 130, 133, 135, 140, 144, 146, 148, 153, 154, 156, 158, 159, 161, 166, 170, 171, 174, 174, 177, 187, 190, 190, 192, 194, 199, 200, 201, 202, 203, 204, 209, 213, 213, 229, 233, 234, 237, 254, 254, 255, 257, 272, 274, 280, 283, 372, 372, 432, 436, 443, 443, 490, 490, 495, 500, 531, 535, 541, 542, 544, 545, 552, 556, 564, 566, 572, 575, 577, 578, 587, 595, 645, 651, 669, 682, 699, 701, 703, 706, 730, 733, 734, 736, 1602, 1602, 1626, 1626, 1639, 1640, 1654, 1655, 3363, 3365, 3366, 3366, 3425, 3425, 3438, 3441, 3471, 3472, 3491, 3492, 3597, 3597, 3598, 3599], "highest_longitudinal_frequency_at_gamma_cm-1": 3610, "frequencies_at_zone_boundary_cm-1": {"q = (0, 1/2, 0)": [24, 24, 38, 38, 50, 50, 56, 56, 70, 70, 72, 72, 74, 74, 80, 80, 87, 87, 90, 90, 93, 93, 96, 96, 98, 98, 102, 102, 105, 105, 111, 111, 120, 120, 126, 126, 126, 126, 136, 136, 146, 146, 148, 148, 154, 154, 160, 160, 160, 160, 168, 168, 174, 174, 175, 175, 189, 189, 191, 191, 197, 197, 201, 201, 205, 205, 207, 207, 213, 213, 231, 231, 236, 236, 254, 254, 256, 256, 273, 273, 282, 282, 372, 372, 434, 434, 443, 443, 491, 491, 498, 498, 533, 533, 542, 542, 544, 544, 554, 554, 568, 568, 576, 576, 579, 579, 591, 591, 648, 648, 682, 682, 701, 701, 705, 705, 733, 733, 735, 735, 1602, 1602, 1626, 1626, 1640, 1640, 1655, 1655, 3364, 3364, 3366, 3366, 3426, 3426, 3439, 3439, 3472, 3472, 3492, 3492, 3598, 3598, 3598, 3598], "q = (1/2, 0, 0)": [31, 32, 49, 50, 51, 61, 62, 63, 65, 66, 69, 73, 75, 77, 78, 81, 82, 85, 87, 92, 93, 96, 99, 99, 102, 103, 104, 105, 107, 109, 112, 112, 115, 118, 125, 130, 130, 131, 133, 138, 144, 144, 145, 146, 148, 151, 152, 154, 159, 162, 164, 168, 168, 169, 178, 179, 180, 181, 186, 189, 194, 196, 204, 205, 206, 208, 210, 214, 219, 219, 230, 233, 233, 235, 252, 253, 254, 255, 271, 272, 284, 286, 372, 372, 432, 435, 454, 454, 485, 485, 498, 504, 515, 516, 543, 543, 544, 548, 554, 559, 575, 575, 576, 583, 585, 591, 592, 603, 644, 653, 673, 683, 701, 701, 702, 705, 730, 734, 736, 736, 1597, 1597, 1636, 1636, 1640, 1640, 1643, 1643, 3363, 3364, 3370, 3378, 3430, 3433, 3434, 3436, 3471, 3471, 3502, 3504, 3598, 3600, 3602, 3608], "q = (1/2, 1/2, 1/2)": [38, 38, 42, 42, 60, 60, 62, 62, 68, 68, 72, 72, 76, 76, 87, 87, 87, 87, 90, 90, 90, 90, 97, 97, 100, 100, 105, 105, 105, 105, 114, 114, 114, 114, 119, 119, 128, 128, 137, 137, 142, 142, 145, 145, 153, 153, 155, 155, 159, 159, 162, 162, 174, 174, 179, 179, 185, 185, 194, 194, 199, 199, 202, 202, 204, 204, 211, 211, 221, 221, 226, 226, 236, 236, 253, 253, 254, 254, 271, 271, 282, 282, 372, 372, 432, 432, 454, 454, 484, 484, 511, 511, 515, 515, 524, 524, 544, 544, 567, 567, 572, 572, 580, 580, 592, 592, 596, 596, 650, 650, 679, 679, 702, 702, 702, 702, 732, 732, 736, 736, 1597, 1597, 1636, 1636, 1639, 1639, 1645, 1645, 3365, 3365, 3374, 3374, 3430, 3430, 3437, 3437, 3471, 3471, 3492, 3492, 3600, 3600, 3604, 3604], "q = (0, 1/2, 1/2)": [39, 39, 42, 42, 51, 51, 56, 56, 72, 72, 73, 73, 79, 79, 82, 82, 82, 82, 91, 91, 96, 96, 98, 98, 99, 99, 105, 105, 106, 106, 111, 111, 114, 114, 120, 120, 125, 125, 140, 140, 143, 143, 145, 145, 153, 153, 154, 154, 159, 159, 162, 162, 176, 176, 183, 183, 185, 185, 191, 191, 196, 196, 200, 200, 207, 207, 213, 213, 216, 216, 223, 223, 233, 233, 255, 255, 258, 258, 273, 273, 287, 287, 372, 372, 436, 436, 444, 444, 483, 483, 519, 519, 521, 521, 540, 540, 547, 547, 562, 562, 562, 562, 574, 574, 580, 580, 592, 592, 649, 649, 677, 677, 702, 702, 705, 705, 731, 731, 736, 736, 1602, 1602, 1624, 1624, 1643, 1643, 1653, 1653, 3363, 3363, 3368, 3368, 3426, 3426, 3438, 3438, 3472, 3472, 3507, 3507, 3598, 3598, 3598, 3598], "q = (0, 0, 1/2)": [41, 41, 42, 42, 58, 58, 59, 59, 64, 64, 69, 69, 72, 72, 80, 80, 82, 82, 91, 91, 95, 95, 101, 101, 101, 101, 105, 105, 111, 111, 112, 112, 114, 114, 124, 124, 125, 125, 137, 137, 143, 143, 146, 146, 152, 152, 156, 156, 158, 158, 162, 162, 174, 174, 183, 183, 185, 185, 191, 191, 196, 196, 199, 199, 206, 206, 212, 212, 217, 217, 224, 224, 233, 233, 254, 254, 258, 258, 273, 273, 289, 289, 372, 372, 437, 437, 444, 444, 482, 482, 518, 518, 523, 523, 541, 541, 546, 546, 558, 558, 566, 566, 573, 573, 578, 578, 594, 594, 648, 648, 676, 676, 701, 701, 706, 706, 730, 730, 736, 736, 1602, 1602, 1624, 1624, 1643, 1643, 1653, 1653, 3363, 3363, 3368, 3368, 3426, 3426, 3439, 3439, 3472, 3472, 3509, 3509, 3597, 3597, 3599, 3599], "q = (1/2, 0, 1/2)": [42, 42, 47, 47, 56, 56, 63, 63, 69, 69, 71, 71, 75, 75, 80, 80, 85, 85, 87, 87, 92, 92, 97, 97, 102, 102, 105, 105, 110, 110, 111, 111, 116, 116, 119, 119, 125, 125, 139, 139, 143, 143, 146, 146, 153, 153, 155, 155, 158, 158, 162, 162, 175, 175, 178, 178, 185, 185, 193, 193, 198, 198, 202, 202, 204, 204, 211, 211, 221, 221, 226, 226, 236, 236, 253, 253, 254, 254, 272, 272, 282, 282, 372, 372, 432, 432, 453, 453, 484, 484, 511, 511, 515, 515, 524, 524, 544, 544, 569, 569, 573, 573, 576, 576, 591, 591, 602, 602, 648, 648, 679, 679, 701, 701, 703, 703, 731, 731, 736, 736, 1598, 1598, 1636, 1636, 1638, 1638, 1645, 1645, 3365, 3365, 3375, 3375, 3430, 3430, 3438, 3438, 3471, 3471, 3492, 3492, 3599, 3599, 3606, 3606], "q = (1/2, 1/2, 0)": [43, 43, 49, 49, 56, 56, 60, 60, 63, 63, 69, 69, 76, 76, 80, 80, 87, 87, 90, 90, 95, 95, 98, 98, 99, 99, 103, 103, 107, 107, 113, 113, 119, 119, 125, 125, 130, 130, 138, 138, 144, 144, 146, 146, 149, 149, 155, 155, 159, 159, 166, 166, 169, 169, 178, 178, 181, 181, 187, 187, 196, 196, 204, 204, 208, 208, 211, 211, 219, 219, 230, 230, 234, 234, 253, 253, 255, 255, 271, 271, 285, 285, 372, 372, 434, 434, 454, 454, 485, 485, 501, 501, 516, 516, 542, 542, 546, 546, 557, 557, 575, 575, 579, 579, 587, 587, 597, 597, 649, 649, 679, 679, 701, 701, 704, 704, 732, 732, 736, 736, 1597, 1597, 1636, 1636, 1640, 1640, 1643, 1643, 3363, 3363, 3374, 3374, 3431, 3431, 3435, 3435, 3471, 3471, 3502, 3502, 3599, 3599, 3604, 3604]}, "dispersion_cm-1": {"(ζ, 0, 0)": {"ζ = 0": [0, 0, 0, 46, 49, 55, 61, 63, 63, 69, 70, 74, 75, 77, 79, 80, 81, "…", 3492, 3501, 3597, 3597, 3599, 3603], "ζ = 1/4*": [26, 35, 48, 51, 52, 54, 59, 59, 65, 67, 68, 70, 71, 78, 80, "…", 3501, 3598, 3599, 3602, 3603], "ζ = 1/2": [31, 32, 49, 50, 51, 61, 62, 63, 65, 66, 69, 73, 75, 77, 78, "…", 3504, 3598, 3600, 3602, 3608]}, "(0, ζ, 0)": {"ζ = 0": [0, 0, 0, 46, 49, 55, 58, 63, 63, 70, 73, 74, 75, 77, 79, 80, 81, "…", 3493, 3597, 3598, 3598, 3599], "ζ = 1/4*": [12, 20, 30, 36, 49, 52, 57, 66, 66, 69, 71, 73, 74, 78, 80, "…", 3493, 3598, 3598, 3598, 3599], "ζ = 1/2": [24, 24, 38, 38, 50, 50, 56, 56, 70, 70, 73, 73, 74, 74, 81, 81, 87, 87, 90, 90, 93, 93, 95, 95, 98, 98, 102, 102, 105, 105, "…", 3439, 3439, 3472, 3472, 3492, 3492, 3598, 3598, 3598, 3598]}, "(0, 0, ζ)": {"ζ = 0": [0, 0, 0, 46, 49, 55, 60, 63, 63, 69, 70, 74, 75, 77, 79, 80, 81, "…", 3492, 3518, 3597, 3597, 3599, 3599], "ζ = 1/4*": [22, 22, 34, 52, 53, 55, 59, 61, 62, 65, 66, 71, 76, 77, 78, "…", 3498, 3516, 3597, 3597, 3599, 3599], "ζ = 1/2": [41, 41, 42, 42, 58, 58, 59, 59, 64, 64, 69, 69, 72, 72, 80, 80, 82, 82, 91, 91, 95, 95, 101, 101, 101, 101, 105, 105, 111, 111, "…", 3439, 3439, 3472, 3472, 3509, 3509, 3597, 3597, 3599, 3599]}}, "density_of_states": {"bin_width_cm-1": 200, "percent_of_modes": [43, 15, 16, 9, 0, 0, 0, 1, 5, 0, 0, 0, 0, 0, 0, 0, 3, 7, 1]}, "mean_frequency_cm-1": 711, "mean_frequency_by_element_cm-1": {"K": 108, "H": 1643, "P": 408, "O": 340, "S": 219}, "debye_temperature_of_the_mean_frequency_K": 1365, "widest_gap_cm-1": 1707, "branch_groups": [{"branches": 74, "range_cm-1": [0, 239], "kinetic_energy_percent": {"S": 32, "K": 32, "O": 29}}, {"branches": 4, "range_cm-1": [251, 259], "kinetic_energy_percent": {"S": 75, "P": 11, "O": 10}}, {"branches": 2, "range_cm-1": [271, 274], "kinetic_energy_percent": {"S": 77, "P": 14}}, {"branches": 2, "range_cm-1": [280, 292], "kinetic_energy_percent": {"S": 49, "P": 48}}, {"branches": 2, "range_cm-1": [372, 373], "kinetic_energy_percent": {"S": 74, "P": 25}}, {"branches": 4, "range_cm-1": [431, 454], "kinetic_energy_percent": {"H": 50, "S": 38}}, {"branches": 20, "range_cm-1": [482, 607], "kinetic_energy_percent": {"H": 51, "P": 30, "S": 16}}, {"branches": 2, "range_cm-1": [644, 653], "kinetic_energy_percent": {"H": 80, "P": 11}}, {"branches": 2, "range_cm-1": [669, 685], "kinetic_energy_percent": {"H": 78, "P": 12}}, {"branches": 4, "range_cm-1": [699, 707], "kinetic_energy_percent": {"H": 96}}, {"branches": 4, "range_cm-1": [729, 737], "kinetic_energy_percent": {"H": 96}}, {"branches": 2, "range_cm-1": [1597, 1603], "kinetic_energy_percent": {"H": 93}}, {"branches": 6, "range_cm-1": [1624, 1655], "kinetic_energy_percent": {"H": 93}}, {"branches": 4, "range_cm-1": [3362, 3382], "kinetic_energy_percent": {"H": 94}}, {"branches": 4, "range_cm-1": [3425, 3441], "kinetic_energy_percent": {"H": 96}}, {"branches": 2, "range_cm-1": [3471, 3472], "kinetic_energy_percent": {"H": 93}}, {"branches": 2, "range_cm-1": [3491, 3518], "kinetic_energy_percent": {"H": 92}}, {"branches": 4, "range_cm-1": [3597, 3610], "kinetic_energy_percent": {"H": 94}}], "zero_point_energy_meV_per_atom": 132.3, "vibrational_free_energy_meV_per_atom": {"50 K": 132, "100 K": 129, "200 K": 116, "298 K": 96, "600 K": 1, "1000 K": -172}, "vibrational_entropy_J_per_K_mol_atoms": {"50 K": 2.8, "100 K": 8.0, "200 K": 16.6, "298 K": 23.0, "600 K": 36.1, "1000 K": 46.8}, "isochoric_heat_capacity_J_per_K_mol_atoms": {"50 K": 5.1, "100 K": 10.0, "200 K": 14.7, "298 K": 17.2, "600 K": 20.1, "1000 K": 21.7}, "isochoric_specific_heat_at_298_K_J_per_g_K": 0.854, "mean_on_site_force_constant_N_per_m": {"K": 32, "H": 260, "P": 378, "O": 532, "S": 135}, "rms_displacement_along_one_axis_at_298_K_Å": {"K": 0.172, "H": 0.213, "P": 0.123, "O": 0.172, "S": 0.15}, "rms_displacement_along_one_axis_at_0_K_Å": {"K": 0.069, "H": 0.15, "P": 0.051, "O": 0.083, "S": 0.063}, "rms_displacement_by_axis_at_298_K_Å": {"K": {"a": 0.173, "b": 0.164, "c": 0.176}, "H": {"a": 0.198, "b": 0.233, "c": 0.2}, "P": {"a": 0.126, "b": 0.125, "c": 0.12}, "O": {"a": 0.162, "b": 0.19, "c": 0.159}, "S": {"a": 0.151, "b": 0.148, "c": 0.148}}}, "structure": {"cell": {"a": 7.919, "b": 11.332, "c": 11.64, "beta": 129.11}, "sites": [["K", "4e", -0.0002, 0.2255, 0.4003], ["K", "4e", 0.4806, 0.6514, 0.5303], ["H", "4e", 0.087, 0.004, 0.9153], ["H", "4e", 0.1351, 0.0128, 0.71], ["H", "4e", 0.2312, 0.0536, 0.0765], ["H", "4e", 0.3289, 0.5132, 0.2129], ["P", "4e", 0.3583, 0.5348, 0.8865], ["O", "4e", 0.2165, 0.0517, 0.9865], ["O", "4e", 0.2669, 0.5359, 0.26], ["S", "4e", 0.1603, 0.6236, 0.9109], ["S", "4e", 0.2108, 0.1105, 0.2563], ["S", "4e", 0.4869, 0.6445, 0.8225]], "relaxed_in": "r²SCAN", "starting_structure": "a calculated one from the Materials Project"}, "ground_state": {"method": "r²SCAN", "program": "dft", "energy_above_hull_meV_per_atom": 7, "magnetic_order": "none"}, "notes_on_the_results": {"notes": ["The zone's boundary is listed only where a wave doubles the cell. The softest mode there has 40% of its kinetic energy on S, 34% on K, 13% on O and 11% on P, and moves the atoms mostly along c."]}, "run_times": {"this_property": ["r²SCAN single point, 327 runs: from 13 s (48 atoms, 32 k-points) to 1.8 min (96 atoms, 16 k-points) on 16 vCPUs, summing to 3.8 h.", "r²SCAN DFPT permittivity and Born charges with their ground state (48 atoms, 12 k-points, further k-points of its own for the field's response): 38 s on 16 vCPUs (Intel Xeon).", "phonopy, phonon spectrum and thermal properties from given force constants (48 atoms): 15 s on 4 vCPUs (AMD EPYC).", "phonopy, phonon density of states from given force constants (48 atoms): 5 s on 4 vCPUs (AMD EPYC).", "phonopy, phonon dispersion from given force constants (48 atoms): 3 s on 4 vCPUs (AMD EPYC).", "Together these used 61 vCPU-hours."]}}